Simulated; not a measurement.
{"formula": "ReH2Cl6", "space_group": "C2/c", "property": "band gap", "method": {"name": "HSE06, without phonons or spin–orbit coupling", "program": "dft", "known_error": "In our one test on a magnet of a 4d or 5d metal HSE06's gap was about 2 eV wider than the measured one, and in 44 magnetic insulators of 3d metals it missed by 0.7 eV on average."}, "notes": ["Whether the gap is direct is judged in the zone of the magnetic cell, which is twice as large as the crystal's primitive cell and folds its bands.", "Excitations within a partly filled d shell can absorb light far below this gap.", "Spin–orbit coupling, which is left out, may change this gap.", "The remaining notes are on the crystal's structure and ground state.", "The magnetic orders were compared without spin–orbit coupling, which is strong on Re, and can change which is lowest.", "r²SCAN+rVV10 can choose the wrong magnetic order, or give one to a crystal that really has none."], "caution": "The crystal's structure or ground state is in some doubt; see the notes after the results.", "structure": {"cell": {"a": 12.301, "b": 10.832, "c": 5.979, "beta": 97.87}, "sites": [["Re", "4e", 0, 0.092, 0.25], ["H", "8f", 0.124, 0.4754, 0.7967], ["Cl", "8f", 0.1102, 0.0746, 0.6093], ["Cl", "8f", 0.1146, 0.2337, 0.1319], ["Cl", "8f", 0.1292, 0.4093, 0.6168]], "relaxed_in": "r²SCAN+rVV10", "starting_structure": "a calculated one from the Alexandria database"}, "values": {"band_gap_eV": 2.59, "gap_type": "direct", "least_direct_gap_eV": 2.59, "band_gap_with_spin_orbit_eV": null}, "ground_state": {"method": "r²SCAN+rVV10", "program": "dft", "energy_above_hull_meV_per_atom": 19, "band_gap_eV": 1.54, "band_gap_with_spin_orbit_eV": 1.38, "magnetic_order": "antiferromagnetic"}, "notes_on_the_results": {"notes": ["HSE06 with spin–orbit coupling isn't set up here for magnets. The change that the coupling makes in r²SCAN+rVV10 would leave a gap of 2.43 eV, but what it does to this partly filled shell there needn't hold in HSE06.", "The remaining notes are on the crystal's structure and ground state.", "In its magnetic order, a distortion strains the crystal by up to 0.3% and shifts atoms by up to 0.02 Å, which is averaged out in the structure that is given."]}, "run_times": {"this_property": ["HSE06 single point with band energies (36 atoms, 12 k-points, bands at 8 k-points, spin-polarised): 1.8 min on 32 vCPUs (Intel Xeon)."]}}